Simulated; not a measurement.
{"material": "amorphous SiO₂/largely crystalline HfO₂ with an oxide layer of 50% Gd and 50% Ge", "family": "dipole layers between amorphous silica and largely crystalline hafnia", "design": {"dopant": "Ge", "codopant": "Gd", "share": 50}, "added_cations_1e14_per_cm2": {"Gd": 3.63, "Ge": 3.63}, "method": "Learned potentials made this structure. NEP89 quenched the two films, and PET-MAD relaxed them, and then, with every mass set to 25 u, melted the middle of the stack at 5000 K, held it at 3200 K for 4.5 ps, cooled it to 1400 K in 9 ps and then to 100 K, and relaxed it. r²SCAN in VASP at 420 eV (PAW, Γ point, dipole correction) then relaxed it for up to 12 steps, towards 0.12 eV/Å. Atoms tagged 0 stayed where the potentials put them, and those tagged 2 moved as one body. A threshold shift is the vacuum step of a blank, which is the same stack with a layer of HfO₂, less this stack's. The learned potential is poor for open 4f shells, so it melted Y in place of Gd, and only the DFT relaxation tells the two apart. There Gd is trivalent, with its 4f electrons held in the core, so their levels are left out of the gap. Our DFT code has no PAW file of Eu, Gd or Yb with 4f in the core, so VASP calculated these cells. The undoped ones are our DFT code's.", "check_against_measurements": "This method missed its check: for six elements, differences between mean shifts were 0.32 V off, where 0.25 was allowed and predicting no change gives 0.44. That supports a large change's direction, and not its size. The other quantities are unchecked. Measured with Gd alone, in other stacks: about −0.35 V from a cap of unknown dose, though +0.11 V without the gate's silicon overlayer (Caraveo-Frescas et al., Applied Physics Letters, 2012). No measured shift was compared for Ge.", "limits": "There is no silicon channel, gate metal or fixed charge, and the layer was put at the interface by hand. The potentials have no explicit long-range electrostatics. PET-MAD's energies favour large dipoles more than r²SCAN's do, so it probably exaggerates differences between layers. The slab's free faces can set its gap. The melt's height is fixed by an assumed volume for each oxide, which the added thickness mostly repeats.", "note": "This is one small glass. Its step scatters from glass to glass by 0.6 to 1.2 V, depending on the layer, so only the mean of many is a prediction. A state's shares are of its weight inside VASP's PAW spheres, and another division would give other shares.", "zero_of_the_shifts": "The blank only adds HfO₂ to HfO₂, which should shift nothing, yet its vacuum step lies 0.26 ± 0.05 V from that of the stack with no layer, for an unknown cause. So the zero of these shifts is unsure by about that much, and those from the blank were mostly more negative than the measured ones.", "threshold_shift_of_all_cells_V": {"mean": -0.28, "standard_error": 0.069, "cells": 125, "mean_from_the_stack_with_no_layer": -0.024}, "r2SCAN": {"vacuum_step_hafnia_less_silica_eV": 0.713, "slab_gap_eV": 2.013, "highest_filled_state_shares": {"O": 0.93, "Si": 0.0, "Hf": 0.07, "Ge": 0.0, "Gd": 0.0}, "lowest_empty_state_shares": {"O": 0.63, "Si": 0.34, "Hf": 0.01, "Ge": 0.01, "Gd": 0.02}, "threshold_shift_V": -1.461, "largest_force_left_eV_per_angstrom": 0.109, "dopants": {"Gd": {"effective_coordination_number": 5.02, "oxygen_bond_angstrom": 2.295, "share_of_its_oxygens_on_Si": 0.42, "share_of_its_oxygens_on_Hf": 0.63}, "Ge": {"effective_coordination_number": 3.89, "oxygen_bond_angstrom": 1.757, "share_of_its_oxygens_on_Si": 0.27, "share_of_its_oxygens_on_Hf": 0.73}}, "Si_O_Si_bridges": 41, "oxygens_on_one_Si": 14, "O_O_bonds": 0}, "structure_from_the_learned_potentials": {"cell_angstrom": [10.5, 10.5, 29.0], "elements": "O Si Si O Si Si O O O O O O O O Si Si O Si O O Si O Si O O O O O O O O O Si Si Si Si O Si O O O O O O O O O Si Si Si O O Si O Si Si Si O O Si O Si O O O O O O O O Si O O O O Hf O Hf Hf O O Hf O O Hf O O O O O O O O O Hf O O O O Hf Hf O Hf Hf Hf O O Hf O Hf O O Hf Hf Hf O Hf O Hf Hf O Hf O O O O O O O O O O O O Hf O O Hf O O Hf Hf O O O O O O O Ge O Ge Gd O O Ge Gd O O O Ge O Gd O O Gd", "tags": "0011110101001001111010101000011110000011100111111000010001011110000010012121122121112112222211121212122112222122222112121111111221211112222112121111111111111111111111", "positions_angstrom": [[3.792, 8.636, 7.588], [7.759, 6.128, 5.855], [8.348, 0.098, 10.314], [8.073, 9.179, 14.285], [10.414, 8.799, 8.853], [2.181, 9.689, 10.925], [2.529, 9.743, 5.659], [4.292, 5.078, 9.836], [0.84, 8.974, 7.462], [9.774, 7.31, 8.9], [9.82, 1.981, 7.991], [0.315, 0.647, 5.971], [0.955, 9.063, 10.097], [5.934, 2.507, 5.565], [5.158, 8.145, 8.329], [8.182, 10.375, 13.226], [6.82, 0.567, 9.983], [3.124, 1.363, 8.934], [7.268, 1.21, 13.684], [5.305, 6.587, 7.947], [4.328, 0.971, 15.44], [7.894, 6.068, 7.466], [6.302, 5.852, 12.803], [7.062, 10.428, 5.519], [8.622, 3.326, 11.622], [6.581, 5.103, 5.407], [7.075, 1.338, 7.717], [5.059, 8.904, 5.282], [7.426, 7.683, 5.446], [5.285, 8.331, 9.931], [3.069, 8.327, 11.402], [5.894, 2.972, 9.912], [8.834, 4.917, 11.458], [0.003, 4.905, 5.994], [1.467, 10.311, 6.744], [2.9, 5.617, 5.788], [6.392, 8.9, 7.587], [5.436, 4.038, 5.872], [5.531, 4.619, 12.11], [5.351, 7.213, 12.374], [9.416, 1.287, 10.677], [0.161, 3.307, 5.841], [8.515, 2.015, 5.668], [7.66, 5.931, 11.897], [9.57, 3.062, 13.818], [3.733, 7.277, 15.553], [2.405, 2.724, 9.352], [9.71, 2.127, 12.19], [6.094, 1.621, 8.979], [7.073, 1.446, 6.098], [10.377, 5.223, 7.593], [4.625, 1.343, 8.296], [3.629, 8.592, 5.952], [9.087, 4.968, 9.8], [6.535, 8.962, 5.948], [9.963, 1.967, 6.371], [4.356, 5.309, 8.212], [3.744, 2.939, 11.537], [9.2, 5.596, 5.273], [4.854, 3.839, 10.846], [3.161, 0.148, 10.06], [4.546, 7.876, 11.234], [9.108, 9.739, 9.148], [1.372, 5.433, 5.32], [4.016, 4.548, 5.201], [2.956, 5.472, 7.414], [5.168, 4.098, 7.488], [2.117, 0.875, 7.818], [9.606, 0.738, 13.134], [3.246, 7.139, 5.38], [9.157, 5.873, 8.446], [8.022, 9.787, 11.708], [4.35, 7.385, 23.799], [8.771, 0.932, 16.004], [0.853, 10.199, 23.754], [4.214, 2.638, 18.144], [7.784, 6.508, 19.413], [0.852, 3.58, 22.264], [4.353, 8.831, 22.277], [1.023, 7.615, 15.952], [6.104, 4.994, 21.782], [2.589, 5.222, 19.607], [0.781, 3.705, 20.047], [4.074, 1.494, 13.954], [4.351, 3.579, 22.266], [0.717, 2.597, 11.756], [2.81, 4.135, 17.825], [6.104, 10.244, 21.792], [0.851, 4.945, 23.739], [7.85, 10.199, 23.753], [7.854, 4.946, 23.739], [2.602, 4.993, 21.783], [4.546, 6.214, 19.829], [7.634, 3.251, 15.92], [2.506, 10.238, 19.673], [7.849, 2.141, 23.795], [6.181, 2.745, 18.609], [7.849, 7.386, 23.798], [5.503, 7.892, 17.783], [6.101, 6.241, 23.369], [7.45, 8.313, 18.44], [4.35, 2.139, 23.797], [0.852, 8.833, 22.279], [10.352, 2.649, 18.643], [7.996, 5.212, 16.565], [2.603, 2.464, 21.982], [9.602, 7.718, 21.987], [7.852, 8.832, 22.278], [9.601, 10.245, 21.797], [6.192, 4.743, 19.548], [6.101, 7.718, 21.986], [2.601, 10.246, 21.795], [9.601, 6.24, 23.369], [9.6, 0.998, 23.378], [2.601, 6.241, 23.369], [0.835, 9.091, 20.195], [9.483, 5.504, 19.801], [0.852, 2.141, 23.794], [7.255, 1.436, 17.444], [6.101, 0.994, 23.376], [0.815, 0.94, 19.143], [9.703, 10.143, 19.669], [4.386, 9.836, 15.383], [3.622, 1.268, 19.27], [8.771, 1.415, 18.871], [6.419, 6.05, 14.368], [6.297, 5.144, 17.581], [9.601, 2.466, 21.984], [4.356, 10.197, 23.751], [2.807, 6.747, 18.164], [4.353, 4.945, 23.739], [4.089, 8.903, 20.11], [1.009, 10.241, 15.732], [0.489, 2.588, 16.79], [2.545, 1.846, 12.694], [9.602, 4.993, 21.782], [6.1, 2.466, 21.983], [7.85, 3.58, 22.265], [2.602, 7.719, 21.987], [4.302, 3.783, 19.991], [2.578, 8.878, 16.094], [2.602, 0.996, 23.377], [7.986, 3.978, 20.189], [0.852, 7.385, 23.798], [1.512, 4.835, 14.413], [6.866, 10.061, 17.531], [10.172, 5.329, 12.272], [7.876, 7.35, 16.57], [9.392, 9.03, 18.018], [10.383, 4.764, 13.963], [2.902, 9.274, 17.933], [8.362, 2.123, 14.796], [9.63, 8.833, 15.895], [5.4, 1.698, 16.41], [9.312, 5.557, 15.038], [4.15, 7.662, 18.861], [5.852, 7.953, 15.567], [9.376, 4.557, 17.944], [0.801, 6.202, 19.695], [1.44, 2.106, 14.26], [1.348, 1.462, 15.832], [7.961, 9.166, 20.167], [0.283, 2.966, 9.516], [1.923, 10.478, 12.272], [3.034, 1.427, 16.434], [2.283, 5.756, 16.216]]}, "structure_after_r2SCAN": {"cell_angstrom": [10.5, 10.5, 29.0], "elements": "O Si Si O Si Si O O O O O O O O Si Si O Si O O Si O Si O O O O O O O O O Si Si Si Si O Si O O O O O O O O O Si Si Si O O Si O Si Si Si O O Si O Si O O O O O O O O Si O O O O Hf O Hf Hf O O Hf O O Hf O O O O O O O O O Hf O O O O Hf Hf O Hf Hf Hf O O Hf O Hf O O Hf Hf Hf O Hf O Hf Hf O Hf O O O O O O O O O O O O Hf O O Hf O O Hf Hf O O O O O O O Ge O Ge Gd O O Ge Gd O O O Ge O Gd O O Gd", "tags": "0011110101001001111010101000011110000011100111111000010001011110000010012121122121112112222211121212122112222122222112121111111221211112222112121111111111111111111111", "positions_angstrom": [[3.792, 8.636, 7.588], [7.759, 6.128, 5.855], [8.321, -0.006, 10.281], [8.037, 8.975, 14.205], [10.41, 8.787, 8.845], [2.185, 9.645, 10.926], [2.529, 9.743, 5.659], [4.286, 5.043, 9.824], [0.84, 8.974, 7.462], [9.812, 7.285, 8.9], [9.82, 1.981, 7.991], [0.315, 0.647, 5.971], [0.924, 9.089, 10.094], [5.934, 2.507, 5.565], [5.158, 8.145, 8.329], [8.201, 10.187, 13.174], [6.81, 0.524, 9.966], [3.118, 1.391, 8.934], [7.343, 1.056, 13.637], [5.305, 6.587, 7.947], [4.413, 0.799, 15.384], [7.894, 6.068, 7.466], [6.292, 5.75, 12.79], [7.062, 10.428, 5.519], [8.753, 3.191, 11.499], [6.581, 5.103, 5.407], [7.075, 1.338, 7.717], [5.059, 8.904, 5.282], [7.426, 7.683, 5.446], [5.298, 8.337, 9.918], [3.076, 8.254, 11.283], [5.913, 2.958, 9.899], [8.858, 4.801, 11.441], [0.003, 4.905, 5.994], [1.467, 10.311, 6.744], [2.9, 5.617, 5.788], [6.392, 8.9, 7.587], [5.436, 4.038, 5.872], [5.476, 4.536, 12.113], [5.388, 7.122, 12.301], [9.436, 1.124, 10.648], [0.161, 3.307, 5.841], [8.515, 2.015, 5.668], [7.652, 5.762, 11.882], [9.606, 2.845, 13.727], [3.828, 7.081, 15.546], [2.419, 2.787, 9.272], [9.765, 1.924, 12.161], [6.094, 1.602, 8.986], [7.073, 1.446, 6.098], [10.377, 5.223, 7.593], [4.625, 1.343, 8.296], [3.629, 8.592, 5.952], [9.065, 4.961, 9.78], [6.535, 8.962, 5.948], [9.963, 1.967, 6.371], [4.356, 5.309, 8.212], [3.736, 2.824, 11.467], [9.2, 5.596, 5.273], [4.828, 3.783, 10.832], [3.106, 0.189, 10.077], [4.564, 7.819, 11.206], [9.058, 9.674, 9.069], [1.372, 5.433, 5.32], [4.016, 4.548, 5.201], [2.956, 5.472, 7.414], [5.168, 4.098, 7.488], [2.117, 0.875, 7.818], [9.652, 0.5, 13.061], [3.246, 7.139, 5.38], [9.157, 5.873, 8.446], [7.989, 9.637, 11.638], [4.473, 7.091, 23.75], [8.892, 0.644, 15.921], [0.975, 9.905, 23.705], [4.316, 2.375, 18.123], [7.979, 6.208, 19.269], [0.975, 3.285, 22.215], [4.475, 8.537, 22.228], [1.104, 7.399, 15.895], [6.227, 4.7, 21.734], [2.713, 4.947, 19.585], [0.88, 3.44, 20.02], [4.168, 1.363, 13.9], [4.474, 3.284, 22.217], [0.788, 2.365, 11.723], [2.928, 3.882, 17.816], [6.226, 9.95, 21.744], [0.974, 4.651, 23.69], [7.972, 9.904, 23.704], [7.977, 4.652, 23.69], [2.725, 4.699, 21.734], [4.695, 5.897, 19.798], [7.792, 2.983, 15.986], [2.604, 9.949, 19.635], [7.972, 1.847, 23.746], [6.287, 2.392, 18.596], [7.972, 7.092, 23.749], [5.649, 7.629, 17.791], [6.223, 5.947, 23.32], [7.601, 8.034, 18.408], [4.472, 1.845, 23.748], [0.975, 8.538, 22.23], [10.435, 2.366, 18.656], [8.138, 4.98, 16.661], [2.725, 2.17, 21.933], [9.725, 7.424, 21.938], [7.974, 8.538, 22.229], [9.723, 9.951, 21.748], [6.309, 4.4, 19.533], [6.223, 7.424, 21.937], [2.724, 9.951, 21.746], [9.724, 5.945, 23.32], [9.723, 0.703, 23.329], [2.724, 5.946, 23.32], [0.945, 8.818, 20.151], [9.65, 5.22, 19.78], [0.974, 1.847, 23.745], [7.356, 1.132, 17.401], [6.224, 0.699, 23.327], [0.91, 0.676, 19.146], [9.822, 9.871, 19.65], [4.404, 9.669, 15.3], [3.693, 0.987, 19.189], [8.868, 1.108, 18.795], [6.424, 5.938, 14.337], [6.414, 4.8, 17.576], [9.723, 2.172, 21.935], [4.478, 9.903, 23.702], [2.928, 6.499, 18.163], [4.475, 4.65, 23.69], [4.193, 8.628, 20.067], [1.131, 10.049, 15.68], [0.544, 2.337, 16.796], [2.606, 1.714, 12.704], [9.725, 4.699, 21.733], [6.222, 2.171, 21.934], [7.973, 3.286, 22.216], [2.725, 7.425, 21.938], [4.422, 3.479, 19.952], [2.655, 8.654, 16.049], [2.724, 0.702, 23.328], [8.125, 3.69, 20.134], [0.974, 7.091, 23.749], [1.596, 4.659, 14.288], [7.024, 9.723, 17.305], [10.206, 5.195, 12.241], [8.012, 7.076, 16.539], [9.511, 8.783, 17.995], [10.447, 4.557, 13.919], [2.956, 9.069, 17.87], [8.459, 1.902, 14.79], [9.693, 8.673, 15.847], [5.54, 1.442, 16.343], [9.338, 5.24, 15.022], [4.3, 7.356, 18.86], [5.985, 7.85, 15.567], [9.557, 4.287, 17.93], [0.947, 5.925, 19.668], [1.503, 1.952, 14.253], [1.448, 1.266, 15.822], [8.076, 8.88, 20.12], [0.273, 2.975, 9.565], [2.01, 10.338, 12.335], [3.151, 1.318, 16.378], [2.388, 5.527, 16.181]]}, "run_times": ["melt and quench of 2 cells with the learned potential PET-MAD, 64 runs (166 atoms): 2,104 to 4,694 s each on 4 vCPUs (AMD EPYC, Intel Xeon).", "r²SCAN relaxation in VASP, 128 runs (166 atoms): 551 to 18,823 s each on 16 vCPUs (AMD EPYC, Intel Xeon).", "HSE06 single point in VASP, 4 runs (166 atoms): 1,430 to 2,333 s each on 16 vCPUs (AMD EPYC, Intel Xeon)."]}